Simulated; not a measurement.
{"formula": "Sr4Ir2In3", "space_group": "C2/m", "property": "orbital make-up of the electronic states", "method": {"name": "r²SCAN, with Löwdin's projections of the states", "program": "our DFT code", "known_error": "In our tests on 61 crystals, our DFT code and VASP agreed within 0.05 eV on a centre and 1 point on a share nine times in ten, but another choice of orbitals often changes a share by 10 to 60% of itself, and typically moves a centre by 0.1 eV, or by 0.3 for an early metal's d and 0.7 for a metal's p."}, "notes": ["Our DFT code projects the states on free atoms' orbitals, made orthogonal by Löwdin's method, and our own script averages over energy, so counts and shares are approximate.", "A shell's centre is the mean energy of the middle 80% of its filled states, over all its element's atoms, and its marks are the means around their 10% and 90% points. Its count includes its share of the bonds, so a formally empty shell has one too.", "Energies are from the Fermi level, and states are counted down to −12 eV, or −17 for In 5s and In 5p. A shell may have gaps between its marks, so its centre is a mean and needn't be a level. Weight in a distant band can pull a mark far out, and the centre too.", "Densities of states are of both spins, and are converged to about 5%, except beside narrow peaks and in dips. Those at the Fermi level are averaged over about 0.1 eV, so beside a steep edge they take in its tail.", "The rest of the states lies in shells that aren't named, such as most elements' outer s, or in no orbital, as between the atoms. Most metals' empty p shells aren't projected on, so their neighbours' counts and shares take in part of that weight.", "The empty d shell of Sr is projected on for the shares, and not for the counts.", "The d shell of Sr is wide enough to take in part of the neighbours' states, so its weight at the Fermi level can be too high.", "These states are calculated without spin–orbit coupling, which would split In 5p and Ir 5d."], "structure": {"cell": {"a": 17.018, "b": 4.284, "c": 7.799, "beta": 109.98}, "sites": [["Sr", "4i", 0.2251, 0, 0.1761], ["Sr", "4i", 0.4246, 0, 0.6359], ["Ir", "4i", 0.4085, 0, 0.0578], ["In", "2a", 0, 0, 0], ["In", "4i", 0.1023, 0, 0.7292]], "relaxed_in": "r²SCAN", "starting_structure": "a calculated one from the Alexandria database"}, "values": {"filled_shells": {"Ir 5d": {"electrons_per_atom": 8.4, "centre_eV": -2.03, "lower_mark_eV": -3.2, "upper_mark_eV": -1.0}, "In 5s": {"electrons_per_atom": 1.5, "centre_eV": -5.52, "lower_mark_eV": -7.5, "upper_mark_eV": -1.8}, "In 5p": {"electrons_per_atom": 2.5, "centre_eV": -2.17, "lower_mark_eV": -5.0, "upper_mark_eV": -0.3}}, "states_at_the_fermi_level_per_eV_per_atom": 0.57, "mean_states_per_eV_per_atom_in_ranges_from_the_fermi_level": {"−1.5 to 0 eV": 0.64, "−0.3 to 0 eV": 0.62, "0 to 0.3 eV": 0.54, "0 to 1.5 eV": 0.63}, "shares_at_the_fermi_level_percent": {"Sr 4d": 35, "In 5p": 31, "Ir 5d": 19, "In 5s": 2, "the rest": 12}, "states_at_the_fermi_level_per_eV_per_atom_of_its_element": {"Sr 4d": 0.45, "Ir 5d": 0.5, "In 5s": 0.037, "In 5p": 0.53}}, "ground_state": {"method": "r²SCAN", "program": "our DFT code", "energy_above_hull_meV_per_atom": 82, "magnetic_order": "none"}, "notes_on_the_results": {"notes": ["Within 1.5 eV of the Fermi level the density of states, per eV and atom and averaged over about 0.1 eV, is highest (1.30) at the lower end of that range. Within 1.5 eV of the Fermi level it is lowest (0.36) at +0.50 eV."]}, "run_times": {"this_property": ["Our DFT code, r²SCAN single point with density of states, 2 runs (9 atoms, 405 k-points, 2,304-point k-mesh for the density of states): 69 to 80 s each on 16 vCPUs (AMD EPYC).", "Of these, the runs added for the analysis of the shells (methods run: r²SCAN) used 21 vCPU-minutes.", "Of these, the runs added for the analysis of the Fermi level (methods run: r²SCAN) used 18 vCPU-minutes.", "A calculation may also rest on runs that weren't added for it."]}}